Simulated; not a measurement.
{"formula": "Ag2MgGeS4", "space_group": "I-4", "property": "point defect", "of": {"defect": "Li on Mg's site"}, "method": {"name": "HSE06 supercell at one k-point, with the atoms held where r²SCAN left them after a search in PBEsol, and corrected for its size", "program": "VASP 6.6.1, with our DFT code for the band gap and the permittivities, and pydefect 0.10.1 for the correction", "known_error": "Only two deep acceptors' levels were checked, which were 0.06 and 0.13 eV deeper than measured; it binds localised holes less deeply than our study in r²SCAN, by up to 2 eV in the widest gaps."}, "notes": ["Charges from +3 to −1 were calculated, in a supercell of 48 atoms whose images lie 10.6 Å apart. There, at one mean-value k-point, away from Γ, VASP relaxed 16 defect structures with PBEsol, and then, with r²SCAN, the best at each charge that the defect held. A relaxation stops, often at its first step in the second functional, once it is predicted to gain under 4 meV more in the first or 8 meV in the second, and that gain is counted. One that runs out of steps may have up to 50 meV left. The size correction (after Kumagai and Oba) uses a static permittivity of 7.9 to 8.3 by axis.", "Only the nearest neighbours are listed, so longer bonds may be left out.", "The remaining notes are on the crystal's structure and ground state.", "r²SCAN puts Cu's and Ag's filled d levels too high, so such a compound's gap is typically 0.6 to 1.1 eV too narrow, and can close."], "caution": "Some of these results are doubtful; see the notes after them.", "values": {"host_band_gap_eV": 2.43, "stable_charges": [0, -1], "further_charges_may_be_stable": true, "transition_levels": [{"charges": "0/-1", "above_valence_band_eV": null, "below_conduction_band_eV": null}]}, "structure": {"cell": {"a": 5.754, "c": 10.812}, "sites": [["Ag", "2a", 0, 0, 0], ["Ag", "2c", 0, 0.5, 0.25], ["Mg", "2b", 0, 0, 0.5], ["Ge", "2d", 0, 0.5, 0.75], ["S", "8g", 0.217, 0.2689, 0.6314]], "relaxed_in": "r²SCAN", "starting_structure": "a calculated one, made by putting other elements into a structure from the Materials Project or the Crystallography Open Database and relaxing it with the learned potential PET-OMat"}, "ground_state": {"method": "r²SCAN", "program": "our DFT code", "energy_above_hull_meV_per_atom": 3, "magnetic_order": "none"}, "notes_on_the_results": {"notes": ["VASP then ran HSE06 on four of the defect's structures and on the perfect cell, with the atoms held. Those are the states that were stable in r²SCAN or might become so, and the hybrid hasn't tested any other charge. The valence-band top is the perfect cell's highest level, moved by r²SCAN's step from its k-point to the true top, and the gap of 2.4 eV is HSE06's by our DFT code.", "A carrier is widely spread in the hybrid. In so small a cell its exchange with itself and the size correction then make its level too deep, so that isn't settled. In our tests such acceptors came out 0.15 to 0.35 eV deeper than measured.", "As the Fermi level rises through the gap, the defect's charge goes from 0 to −1. (0/−1) isn't settled, and came out 0.36 eV above the valence-band top and 2.06 eV below the conduction-band bottom. No positive state was found to be stable in the gap (but no starting structure put a second hole into the first one's distortion).", "Counting from the valence-band top, the study from r²SCAN's energies, in the same gap, has (0/−1) at 0.51 eV. That study's energy at a charge of 0 isn't plain r²SCAN's, whose self-interaction tends to spread a carrier. The trapped hole's energy is taken from its orbital, as calculated in the same structure without that carrier.", "At a charge of −1, it has 4 S at 2.40 Å, where Mg had 4 S at 2.44 Å. At a charge of 0, with one unpaired electron and 48% of the atoms' spin on six S and two Ag, it has 4 S at 2.41 Å, where Mg had 4 S at 2.44 Å.", "At a charge of 0 a carrier has a wide orbital, which in so small a cell gains up to 0.12 eV too much by exchange with itself, so it may be bound that much less. With self-interaction taken out, the study in r²SCAN traps a hole 0.51 eV from the valence-band top, at a charge of 0. Methods can differ by half an eV or more on such a carrier, even on one structure.", "At a charge of 0 and −1 at least one starting structure didn't settle, or rearranged the whole cell, and is left out.", "HSE06 often makes so wide a gap too narrow, by a few tenths of an eV or, in the widest, by over 2 eV, so levels may lie further from one edge or both than is given, and one just inside the true gap may be missed."]}, "run_times": {"this_property": ["Our DFT code, r²SCAN single point (8 atoms, 4×4×4 k-mesh): 7 s on 4 vCPUs (AMD EPYC).", "Our DFT code, HSE06 single point with band energies (8 atoms, 4×4×4 k-mesh, bands at 1 k-point): 36 s on 16 vCPUs (AMD EPYC).", "Our DFT code, r²SCAN single point with band energies (8 atoms, 5×5×5 k-mesh, bands at 4 k-points): 7 s on 4 vCPUs (AMD EPYC).", "Our DFT code, r²SCAN DFPT Γ-point phonons, permittivity and Born charges with their ground state (8 atoms, 75 k-points, further k-points of its own for the field's response): 33 s on 16 vCPUs (AMD EPYC).", "pydefect, finite-size charge corrections, 23 runs: 1 to 4 s each on 4 vCPUs, summing to 47 s.", "Its runs, timed or not, include those on the perfect crystal, and the semilocal search for the defect's structures."]}}